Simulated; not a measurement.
{"material": "amorphous SiO₂/largely crystalline HfO₂ with an oxide layer of 50% Lu and 50% V", "family": "dipole layers between amorphous silica and largely crystalline hafnia", "design": {"dopant": "V", "codopant": "Lu", "share": 50}, "added_cations_1e14_per_cm2": {"Lu": 3.63, "V": 3.63}, "method": "Learned potentials made this structure. NEP89 quenched the two films, and PET-MAD relaxed them, and then, with every mass set to 25 u, melted the middle of the stack at 5000 K, held it at 3200 K for 4.5 ps, cooled it to 1400 K in 9 ps and then to 100 K, and relaxed it. r²SCAN at 500 eV (PAW, Γ point, dipole correction) then relaxed it for up to 12 steps, towards 0.12 eV/Å. Atoms tagged 0 stayed where the potentials put them, and those tagged 2 moved as one body. The undoped stacks' and crystalline oxides' values were calculated beforehand in the DFT code, with the same PAW files. A threshold shift is the vacuum step of a blank, which is the same stack with a layer of HfO₂, less this stack's.", "check_against_measurements": "This method missed its check: for six elements, differences between mean shifts were 0.32 V off, where 0.25 was allowed and predicting no change gives 0.44. That supports a large change's direction, and not its size. The other quantities are unchecked. No measured shift was compared for Lu. No measured shift was compared for V.", "limits": "There is no silicon channel, gate metal or fixed charge, and the layer was put at the interface by hand. The potentials have no explicit long-range electrostatics. PET-MAD's energies favour large dipoles more than r²SCAN's do, so it probably exaggerates differences between layers. The slab's free faces can set its gap. The melt's height is fixed by an assumed volume for each oxide, which the added thickness mostly repeats.", "note": "This is one small glass. Its step scatters from glass to glass by 0.6 to 1.2 V, depending on the layer, so only the mean of many is a prediction. A state's shares are as the DFT code divides it among the atoms, and another division would give other shares.", "zero_of_the_shifts": "The blank only adds HfO₂ to HfO₂, which should shift nothing, yet its vacuum step lies 0.26 ± 0.05 V from that of the stack with no layer, for an unknown cause. So the zero of these shifts is unsure by about that much, and those from the blank were mostly more negative than the measured ones. This layer's mean shift is negative from the blank and positive from the stack with no layer, so the calculation doesn't show which way it moves a threshold.", "threshold_shift_of_all_cells_V": {"mean": -0.132, "standard_error": 0.076, "cells": 128, "mean_from_the_stack_with_no_layer": 0.132}, "r2SCAN": {"vacuum_step_hafnia_less_silica_eV": -2.114, "slab_gap_eV": 0.748, "highest_filled_state_shares": {"O": 0.91, "Si": 0.02, "Hf": 0.02, "Lu": 0.05, "V": 0.0}, "lowest_empty_state_shares": {"O": 0.24, "Si": 0.0, "Hf": 0.02, "Lu": 0.0, "V": 0.74}, "threshold_shift_V": 0.848, "largest_force_left_eV_per_angstrom": 0.092, "dopants": {"Lu": {"effective_coordination_number": 4.9, "oxygen_bond_angstrom": 2.185, "share_of_its_oxygens_on_Si": 0.62, "share_of_its_oxygens_on_Hf": 0.52}, "V": {"effective_coordination_number": 3.78, "oxygen_bond_angstrom": 1.719, "share_of_its_oxygens_on_Si": 0.12, "share_of_its_oxygens_on_Hf": 0.75}}, "Si_O_Si_bridges": 40, "oxygens_on_one_Si": 16, "O_O_bonds": 0}, "structure_from_the_learned_potentials": {"cell_angstrom": [10.5, 10.5, 29.0], "elements": "O O Si O O O O O O Si Si O Si Si Si O O O Si O O O Si O O O Si Si O O Si O O O Si O Si O O Si O O O O O Si O Si O Si Si O O Si Si Si O O O O O Si O O O O Si Si O O O O Hf O O Hf Hf O O Hf O O O Hf O O O O O O O O O Hf O O O Hf Hf O O Hf O Hf O O Hf O Hf O Hf O O O Hf O Hf Hf O O O O O Hf Hf O Hf Hf Hf Hf O O O O O O Hf O O O O Hf O O O Lu O O O Lu O O O O O O V O O O O Lu V V V O Lu O", "tags": "011110111000001011111011111000010110111000100010011000110110111011010101211221211111222112112222112221111222212121111222221121121111112211222222111111111111111111111111", "positions_angstrom": [[4.499, 5.243, 7.854], [1.892, 2.775, 9.701], [4.223, 4.685, 12.114], [3.707, 7.972, 14.578], [4.714, 8.806, 11.696], [5.368, 9.921, 7.684], [1.384, 2.838, 12.472], [9.849, 2.687, 9.3], [8.638, 5.588, 10.866], [0.792, 3.009, 8.504], [7.914, 2.068, 6.23], [8.447, 5.785, 8.363], [2.76, 0.124, 5.49], [0.438, 2.083, 5.72], [7.876, 6.428, 9.709], [2.792, 8.955, 5.076], [0.279, 6.647, 12.177], [8.194, 8.008, 9.802], [9.383, 5.826, 12.305], [6.279, 6.222, 9.632], [7.322, 9.529, 11.763], [0.823, 3.657, 5.335], [3.5, 8.404, 10.664], [6.104, 1.308, 9.64], [9.921, 8.961, 11.551], [8.579, 2.039, 11.576], [1.715, 1.992, 11.174], [3.788, 9.513, 7.877], [1.086, 4.467, 7.786], [6.609, 2.054, 5.225], [2.963, 7.455, 5.907], [3.804, 6.955, 9.972], [4.731, 3.863, 5.6], [5.401, 5.628, 12.656], [4.745, 5.753, 9.416], [4.02, 1.155, 5.071], [0.687, 8.23, 12.25], [5.492, 0.761, 12.43], [8.819, 0.104, 9.847], [8.201, 5.135, 6.906], [9.337, 1.757, 5.477], [6.716, 5.608, 6.337], [0.498, 0.959, 10.885], [8.079, 3.522, 6.934], [2.84, 0.066, 7.109], [6.01, 0.874, 8.1], [4.51, 4.513, 10.467], [5.057, 2.26, 5.758], [9.622, 5.495, 6.136], [9.549, 1.47, 10.377], [4.042, 1.551, 12.804], [3.342, 8.028, 7.384], [1.396, 0.926, 5.03], [5.08, 5.308, 6.325], [0.613, 2.587, 16.422], [5.219, 8.182, 15.106], [7.493, 1.018, 7.421], [10.074, 3.116, 15.334], [0.833, 8.785, 13.762], [1.676, 6.366, 5.924], [2.089, 8.394, 11.442], [5.874, 9.637, 12.434], [9.772, 4.456, 13.062], [4.261, 6.503, 5.526], [3.472, 9.502, 9.469], [2.845, 5.098, 12.72], [0.707, 5.04, 6.273], [8.574, 9.272, 10.741], [0.707, 1.94, 7.302], [4.597, 3.073, 12.485], [5.08, 1.998, 7.37], [3.066, 1.138, 11.579], [9.027, 4.679, 22.432], [7.474, 1.68, 14.896], [3.61, 0.14, 18.112], [3.775, 2.093, 23.537], [7.275, 2.094, 23.539], [2.066, 10.138, 20.257], [5.524, 6.042, 23.912], [8.832, 2.515, 13.768], [0.3, 10.232, 18.37], [3.608, 8.018, 18.867], [7.333, 5.609, 18.102], [6.9, 5.502, 13.936], [0.271, 8.816, 22.156], [9.028, 3.237, 23.961], [3.775, 8.815, 22.152], [5.609, 5.019, 20.332], [3.412, 2.77, 18.4], [3.779, 6.094, 21.953], [1.613, 8.952, 16.313], [5.524, 7.573, 20.149], [7.27, 8.814, 22.154], [9.02, 9.928, 22.439], [7.273, 6.095, 21.953], [9.021, 0.794, 23.911], [2.056, 5.399, 20.191], [9.261, 8.817, 18.494], [5.523, 9.932, 22.442], [7.28, 3.565, 22.145], [2.024, 3.235, 23.955], [2.066, 9.149, 18.291], [5.514, 10.323, 20.274], [3.606, 1.257, 19.88], [9.032, 4.764, 20.269], [0.276, 6.096, 21.952], [5.528, 4.682, 22.43], [5.524, 0.797, 23.918], [0.272, 7.338, 23.542], [8.882, 10.189, 20.132], [3.774, 7.34, 23.542], [9.977, 4.96, 18.043], [9.019, 8.483, 23.966], [1.185, 6.301, 14.889], [0.19, 6.08, 19.79], [5.468, 2.33, 19.725], [7.191, 6.546, 19.901], [0.274, 2.092, 23.535], [2.023, 6.04, 23.908], [3.778, 3.564, 22.143], [2.023, 0.793, 23.908], [0.271, 0.845, 21.952], [8.147, 4.997, 15.586], [7.191, 1.155, 19.792], [7.27, 7.339, 23.543], [9.059, 9.736, 16.398], [0.366, 1.041, 19.872], [2.023, 9.927, 22.436], [0.126, 10.075, 15.157], [3.959, 6.204, 19.812], [9.166, 7.269, 16.943], [6.81, 0.284, 18.067], [1.888, 2.196, 20.211], [9.149, 2.211, 20.186], [3.781, 0.845, 21.954], [2.023, 8.482, 23.964], [5.446, 9.087, 18.624], [7.268, 8.269, 18.566], [7.271, 0.845, 21.955], [0.276, 3.565, 22.141], [5.52, 8.486, 23.97], [2.027, 4.679, 22.43], [9.024, 6.042, 23.91], [5.526, 3.239, 23.956], [10.489, 2.483, 18.007], [1.285, 4.366, 13.912], [5.303, 2.902, 16.81], [1.978, 3.412, 16.066], [2.836, 6.71, 16.812], [3.384, 1.778, 16.328], [0.674, 7.724, 18.782], [5.998, 9.252, 14.041], [5.381, 9.078, 16.481], [7.205, 3.669, 13.099], [3.683, 1.302, 14.322], [4.433, 5.142, 18.146], [4.945, 3.518, 18.311], [9.813, 0.739, 13.884], [7.671, 2.968, 18.363], [9.076, 7.352, 20.029], [1.181, 1.06, 16.154], [6.485, 2.476, 11.326], [2.256, 7.418, 15.507], [8.638, 5.71, 17.014], [9.124, 3.438, 18.927], [8.259, 6.646, 13.148], [7.153, 10.494, 15.935], [6.042, 6.828, 15.21]]}, "structure_after_r2SCAN": {"cell_angstrom": [10.5, 10.5, 29.0], "elements": "O O Si O O O O O O Si Si O Si Si Si O O O Si O O O Si O O O Si Si O O Si O O O Si O Si O O Si O O O O O Si O Si O Si Si O O Si Si Si O O O O O Si O O O O Si Si O O O O Hf O O Hf Hf O O Hf O O O Hf O O O O O O O O O Hf O O O Hf Hf O O Hf O Hf O O Hf O Hf O Hf O O O Hf O Hf Hf O O O O O Hf Hf O Hf Hf Hf Hf O O O O O O Hf O O O O Hf O O O Lu O O O Lu O O O O O O V O O O O Lu V V V O Lu O", "tags": "011110111000001011111011111000010110111000100010011000110110111011010101211221211111222112112222112221111222212121111222221121121111112211222222111111111111111111111111", "positions_angstrom": [[4.499, 5.243, 7.854], [1.886, 2.754, 9.698], [4.142, 4.68, 12.013], [3.634, 7.913, 14.37], [4.698, 8.785, 11.614], [5.368, 9.921, 7.684], [1.422, 2.761, 12.474], [9.836, 2.728, 9.271], [8.54, 5.627, 10.813], [0.792, 3.009, 8.504], [7.914, 2.068, 6.23], [8.447, 5.785, 8.363], [2.76, 0.124, 5.49], [0.438, 2.083, 5.72], [7.825, 6.478, 9.646], [2.792, 8.955, 5.076], [0.23, 6.65, 12.049], [8.137, 8.057, 9.667], [9.33, 5.857, 12.21], [6.236, 6.265, 9.602], [7.307, 9.532, 11.654], [0.823, 3.657, 5.335], [3.471, 8.383, 10.608], [6.076, 1.275, 9.637], [9.892, 8.963, 11.383], [8.489, 2.093, 11.469], [1.687, 1.946, 11.142], [3.788, 9.513, 7.877], [1.086, 4.467, 7.786], [6.609, 2.054, 5.225], [2.963, 7.455, 5.907], [3.754, 6.918, 9.949], [4.731, 3.863, 5.6], [5.284, 5.662, 12.556], [4.726, 5.755, 9.385], [4.02, 1.155, 5.071], [0.633, 8.23, 12.1], [5.48, 0.777, 12.313], [8.785, 0.15, 9.747], [8.201, 5.135, 6.906], [9.337, 1.757, 5.477], [6.716, 5.608, 6.337], [0.423, 0.975, 10.864], [8.079, 3.522, 6.934], [2.84, 0.066, 7.109], [6.01, 0.874, 8.1], [4.537, 4.465, 10.394], [5.057, 2.26, 5.758], [9.622, 5.495, 6.136], [9.495, 1.506, 10.316], [4.018, 1.519, 12.704], [3.342, 8.028, 7.384], [1.396, 0.926, 5.03], [5.08, 5.308, 6.325], [0.627, 2.632, 16.188], [5.134, 8.153, 14.919], [7.493, 1.018, 7.421], [10.053, 3.149, 15.144], [0.76, 8.801, 13.603], [1.676, 6.366, 5.924], [2.053, 8.386, 11.353], [5.853, 9.661, 12.289], [9.726, 4.459, 12.902], [4.261, 6.503, 5.526], [3.452, 9.507, 9.453], [2.739, 5.139, 12.518], [0.707, 5.04, 6.273], [8.539, 9.306, 10.607], [0.707, 1.94, 7.302], [4.494, 3.076, 12.428], [5.08, 1.998, 7.37], [3.029, 1.063, 11.51], [8.984, 4.702, 22.069], [7.39, 1.744, 14.775], [3.541, 0.288, 17.793], [3.733, 2.116, 23.174], [7.233, 2.116, 23.176], [2.01, 10.195, 19.919], [5.482, 6.065, 23.549], [8.743, 2.573, 13.63], [0.264, 10.278, 18.038], [3.573, 8.158, 18.691], [7.331, 5.558, 17.783], [6.821, 5.542, 13.773], [0.229, 8.839, 21.793], [8.986, 3.26, 23.598], [3.732, 8.838, 21.79], [5.532, 4.994, 19.927], [3.428, 2.987, 18.203], [3.737, 6.116, 21.59], [1.566, 9.057, 16.019], [5.519, 7.572, 19.835], [7.227, 8.837, 21.791], [8.977, 9.951, 22.076], [7.231, 6.118, 21.59], [8.978, 0.816, 23.548], [2.021, 5.453, 19.842], [9.239, 8.854, 18.15], [5.48, 9.954, 22.079], [7.237, 3.588, 21.782], [1.982, 3.258, 23.592], [2.045, 9.213, 17.973], [5.481, 10.375, 19.949], [3.606, 1.366, 19.557], [8.971, 4.797, 19.918], [0.233, 6.119, 21.589], [5.485, 4.704, 22.067], [5.481, 0.82, 23.555], [0.23, 7.361, 23.179], [8.845, 10.224, 19.787], [3.731, 7.362, 23.179], [9.991, 4.96, 17.719], [8.977, 8.506, 23.603], [1.077, 6.332, 14.755], [0.166, 6.122, 19.413], [5.484, 2.39, 19.434], [7.185, 6.561, 19.538], [0.231, 2.115, 23.172], [1.98, 6.062, 23.545], [3.735, 3.586, 21.78], [1.981, 0.816, 23.546], [0.229, 0.868, 21.589], [8.124, 4.927, 15.308], [7.151, 1.194, 19.449], [7.227, 7.362, 23.18], [9.014, 9.756, 16.142], [0.349, 1.082, 19.533], [1.98, 9.95, 22.074], [0.075, 10.162, 14.916], [3.896, 6.291, 19.452], [9.132, 7.261, 16.605], [6.752, 0.285, 17.751], [1.862, 2.239, 19.899], [9.108, 2.26, 19.902], [3.739, 0.868, 21.591], [1.981, 8.505, 23.601], [5.442, 9.105, 18.344], [7.247, 8.258, 18.228], [7.228, 0.868, 21.592], [0.233, 3.588, 21.778], [5.478, 8.509, 23.608], [1.985, 4.702, 22.067], [8.981, 6.064, 23.547], [5.484, 3.262, 23.594], [10.498, 2.512, 17.765], [1.227, 4.4, 13.762], [5.331, 3.064, 16.601], [1.971, 3.494, 15.86], [2.669, 6.882, 16.713], [3.424, 1.894, 16.153], [0.64, 7.792, 18.466], [5.962, 9.22, 13.886], [5.248, 9.075, 16.266], [7.119, 3.719, 12.966], [3.721, 1.219, 14.225], [4.459, 5.336, 17.764], [4.971, 3.721, 18.088], [9.689, 0.788, 13.669], [7.703, 2.938, 18.007], [9.05, 7.365, 19.693], [1.191, 1.128, 15.896], [6.396, 2.611, 11.185], [2.152, 7.477, 15.307], [8.637, 5.693, 16.697], [9.116, 3.451, 18.632], [8.233, 6.689, 13.077], [7.088, 10.467, 15.626], [5.96, 6.807, 15.093]]}, "run_times": ["melt and quench of 2 cells with the learned potential PET-MAD, 64 runs (168 atoms): 2,407 to 5,410 s each on 4 vCPUs (AMD EPYC, Intel Xeon).", "r²SCAN relaxation, 128 runs (168 atoms): 108 to 1,601 s each on 16 vCPUs (AMD EPYC, Intel Xeon).", "HSE06 single point, 4 runs (168 atoms): 664 to 1,218 s each on 16 vCPUs (AMD EPYC, Intel Xeon)."]}